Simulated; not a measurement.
{"formula": "C17H16N2O4S", "space_group": "P-1", "property": "relaxed structure and formation energy", "method": {"name": "r²SCAN+rVV10", "program": "dft", "known_error": "On molecular and organic crystals with hydrogen in our tests, none with a Hubbard U, it put 14 formation energies 0.1 eV per atom below their measured enthalpies, and made volumes 5% too small, on average. Its competing phases and elements may have used any of our builds. Put on one zero, their energies agreed within 0.13 meV per atom in nine of ten, but about one magnetic run in fifty ended in another state."}, "notes": ["The hull is built from a list of measured and predicted phases of these elements, in the same method. Most of those were relaxed by a learned potential and then loosely by DFT, which in a few left the potential's cell as it was.", "The formation energy leaves out zero-point energy, which matters with so much hydrogen, and in our tests those of compounds rich in N–H bonds lay 0.06 to 0.19 eV per atom below their measured enthalpies.", "The cohesive energy is relative to free atoms, and not to free molecules.", "An organic compound can lie far above the hull and still keep, since its bonds change only over high barriers.", "The groups are judged by their atoms' distances, and leave out bonds to metals.", "A label such as C1 counts that element's sites, in the structure's order.", "The formation energy is relative to graphite, H₂ molecules, O₂ molecules, N₂ molecules and orthorhombic S₈.", "Our list of phases has no other structure of this formula, so none was compared.", "In a crystal of molecules, the gap in r²SCAN+rVV10 was typically 35 to 45% narrower than by G₀W₀ in our tests."], "values": {"formation_energy_eV_per_atom": -0.226, "energy_above_hull_meV_per_atom": 198, "cohesive_energy_eV_per_atom": 5.04, "band_gap_eV": 2.14, "gap_is_direct": false, "least_direct_gap_eV": 2.17, "density_g_per_cm3": 1.54, "volume_Å3_per_atom": 9.29, "magnetic_order": "none", "covalent_groups_of_non_metals_per_formula_unit": {"C17H16N2O4S": 1}, "dimensions_of_bonding": 0, "is_polar": false, "nearest_neighbours_Å": {"H–N": 1.02, "C–H": 1.08, "C–O": 1.22, "C–N": 1.3, "C–C": 1.38, "C–S": 1.71}, "neighbours": {"C1": "2 O at 1.44 Å and 2 C at 1.50 and 1.51 Å", "C2, C4 and C10": "3 H at 1.09 to 1.10 Å and 1 C at 1.50 to 1.51 Å", "C3": "2 O at 1.22 and 1.36 Å and 1 C at 1.45 Å", "C5, C6, C15 and C16": "1 H at 1.08 to 1.09 Å and 2 C at 1.39 to 1.40 Å (C–C–C 121°)", "C7": "1 H at 1.08 Å, 1 C at 1.38 Å and 1 S at 1.71 Å (C–C–S 110°)", "C8, C11 and C12": "3 C at 1.38 to 1.50 Å", "C9": "2 O at 1.22 and 1.35 Å and 1 C at 1.45 Å", "C13": "2 C at 1.38 and 1.46 Å and 1 N at 1.38 Å", "C14": "1 H at 1.08 Å, 1 N at 1.33 Å and 1 C at 1.38 Å (N–C–C 123°)", "C17": "2 N at 1.30 and 1.38 Å (124° apart) and 1 S at 1.73 Å", "H1, H2, H3, H4, H5, H6, H7, H8, H9, H10, H11, H12, H13, H14 and H15": "1 C at 1.08 to 1.10 Å", "H16": "1 N at 1.02 Å, facing 1 O at 1.88 Å (N–H···O 132°)", "O1 and O3": "2 C at 1.35 to 1.44 Å (118° apart)", "O2 and O4": "1 C at 1.22 Å", "N1": "2 C at 1.30 and 1.38 Å (110° apart)", "N2": "1 H at 1.02 Å and 2 C at 1.33 and 1.38 Å (C–N–C 124°)", "S": "2 C at 1.71 and 1.73 Å (89° apart)"}, "lowest_mixture_of_other_formulas": [{"formula": "C", "share_of_atoms": 0.425}, {"formula": "H2O", "space_group": "R-3", "share_of_atoms": 0.3, "formation_energy_eV_per_atom": -1.067, "structure_is_from": "the Materials Project"}, {"formula": "(NH4)2S", "space_group": "Fm-3m", "share_of_atoms": 0.275, "formation_energy_eV_per_atom": -0.377, "structure_is_from": "OQMD"}], "energy_above_that_mixture_meV_per_atom": 198}, "structure": {"cell": {"a": 7.609, "b": 9.223, "c": 11.613, "alpha": 70.34, "beta": 78.39, "gamma": 78.15}, "sites": [["C", "2i", 0.0136, 0.4155, 0.2264], ["C", "2i", 0.098, 0.2989, 0.1592], ["C", "2i", 0.1075, 0.5966, 0.5632], ["C", "2i", 0.1175, 0.5505, 0.1937], ["C", "2i", 0.2054, 0.0438, 0.9231], ["C", "2i", 0.2116, 0.0449, 0.8026], ["C", "2i", 0.2084, 0.0227, 0.5518], ["C", "2i", 0.2483, 0.4737, 0.6159], ["C", "2i", 0.2894, 0.4566, 0.7365], ["C", "2i", 0.2825, 0.916, 0.1389], ["C", "2i", 0.2927, 0.9173, 1.0084], ["C", "2i", 0.3048, 0.9181, 0.7637], ["C", "2i", 0.3085, 0.9156, 0.6382], ["C", "2i", 0.3517, 0.384, 0.5453], ["C", "2i", 0.3888, 0.7924, 0.9686], ["C", "2i", 0.394, 0.792, 0.8486], ["C", "2i", 0.4076, 0.8198, 0.4837], ["H", "2i", 0.0108, 0.21, 0.1822], ["H", "2i", 0.0538, 0.6312, 0.2456], ["H", "2i", 0.1132, 0.358, 0.0598], ["H", "2i", 0.1252, 0.6116, 0.0949], ["H", "2i", 0.1105, 0.1232, 0.5596], ["H", "2i", 0.1304, 0.1421, 0.952], ["H", "2i", 0.1419, 0.1444, 0.7384], ["H", "2i", 0.1629, 0.9929, 0.1642], ["H", "2i", 0.2315, 0.2451, 0.1851], ["H", "2i", 0.2553, 0.5072, 0.2157], ["H", "2i", 0.276, 0.799, 0.2032], ["H", "2i", 0.3204, 0.3987, 0.4546], ["H", "2i", 0.4021, 0.956, 0.1504], ["H", "2i", 0.4594, 0.6944, 0.0333], ["H", "2i", 0.4645, 0.6927, 0.8196], ["H", "2i", 0.4788, 0.7347, 0.332], ["O", "2i", 0.0029, 0.3332, 0.3568], ["O", "2i", 0.0879, 0.647, 0.4546], ["O", "2i", 0.1663, 0.5295, 0.8075], ["O", "2i", 0.4295, 0.3841, 0.7765], ["N", "2i", 0.4204, 0.7994, 0.5981], ["N", "2i", 0.4905, 0.2748, 0.5836], ["S", "2i", 0.2565, 0.9792, 0.4162]], "relaxed_in": "r²SCAN+rVV10", "before_relaxation": {"source": "a measured one from the Crystallography Open Database", "space_group": "P-1", "cell": {"a": 7.795, "b": 9.534, "c": 11.805, "alpha": 71.03, "beta": 78.56, "gamma": 76.67}, "sites": [["C", "2i", 0.0189, 0.4142, 0.2279], ["C", "2i", 0.1031, 0.2993, 0.1627], ["C", "2i", 0.1049, 0.5972, 0.566], ["C", "2i", 0.117, 0.5421, 0.1988], ["C", "2i", 0.2091, 0.0374, 0.9114], ["C", "2i", 0.2163, 0.0362, 0.7938], ["C", "2i", 0.2166, 0.0122, 0.5462], ["C", "2i", 0.2454, 0.4768, 0.618], ["C", "2i", 0.2807, 0.4582, 0.7384], ["C", "2i", 0.2859, 0.9178, 0.1235], ["C", "2i", 0.2926, 0.9152, 0.9959], ["C", "2i", 0.3048, 0.9111, 0.7566], ["C", "2i", 0.3113, 0.9087, 0.6317], ["C", "2i", 0.3484, 0.3897, 0.5494], ["C", "2i", 0.382, 0.7911, 0.9582], ["C", "2i", 0.3877, 0.7882, 0.8414], ["C", "2i", 0.4134, 0.8128, 0.4805], ["H", "2i", 0.0293, 0.2246, 0.182], ["H", "2i", 0.055, 0.6111, 0.2434], ["H", "2i", 0.116, 0.3477, 0.0771], ["H", "2i", 0.124, 0.5937, 0.1138], ["H", "2i", 0.1349, 0.0954, 0.559], ["H", "2i", 0.1471, 0.1217, 0.9344], ["H", "2i", 0.161, 0.1203, 0.7388], ["H", "2i", 0.1825, 0.9871, 0.1434], ["H", "2i", 0.218, 0.2518, 0.1871], ["H", "2i", 0.2349, 0.5036, 0.2204], ["H", "2i", 0.2801, 0.8187, 0.178], ["H", "2i", 0.3211, 0.4069, 0.4722], ["H", "2i", 0.3908, 0.9492, 0.1305], ["H", "2i", 0.4395, 0.7079, 0.0129], ["H", "2i", 0.4478, 0.703, 0.819], ["H", "2i", 0.49, 0.731, 0.34], ["O", "2i", 0.0065, 0.3349, 0.3554], ["O", "2i", 0.0856, 0.6455, 0.4602], ["O", "2i", 0.1577, 0.5308, 0.8072], ["O", "2i", 0.4149, 0.3842, 0.781], ["N", "2i", 0.4242, 0.792, 0.5931], ["N", "2i", 0.486, 0.2815, 0.5858], ["S", "2i", 0.2672, 0.9695, 0.4127]]}}, "measured": ["Measured at 299 K: a = 7.795 Å, b = 9.534 Å, c = 11.805 Å, α = 71.03°, β = 78.56° and γ = 76.67° (Acta Crystallographica E, 2006; COD 2209955). The relaxed volume is 7.1% smaller. In the measured cell, the relaxed fractional coordinates put every atom but H within 0.18 Å of its measured place, and every H within 0.32 Å. A measured place of H is often rough, above all where it was found with X-rays, which hardly see H and put it too near the atom that it is bonded to."], "notes_on_the_results": {"notes": ["DFT reaches this structure both by itself and after a learned potential has taken the relaxation's first steps. No distortion of lower symmetry was looked for, except any that an order of spins or orbitals brings, so the crystal may be unstable against one.", "Its volume ends 7% smaller than in the measured structure from which it began. The calculation leaves out thermal and zero-point expansion.", "The strongest bonds, judged by their lengths, form separate C₁₇H₁₆O₄N₂S groups, and the shortest contact between those is H–H at 2.15 Å. Between atoms other than H it is C–O at 3.02 Å.", "No moments survive from a start with parallel spins.", "The band gap is indirect, from the zone-boundary point k = (0, 0.5, 0.5) to the zone-boundary point k = (0.5, 0, 0.5). The least direct gap lies at the zone-boundary point k = (0, 0.5, 0.5). Here k is in the reciprocal axes of the conventional cell."]}, "run_times": {"relaxation_and_ground_state": ["The learned potential PET-MAD, first guess at the structure, which DFT may not use (80 atoms): 62 s on 4 vCPUs (AMD EPYC).", "r²SCAN+rVV10 single point, 2 runs (80 atoms, 12 k-points, spin-polarised): 22 to 43 s each on 16 vCPUs (Intel Xeon).", "r²SCAN+rVV10 relaxation, 4 runs (80 atoms): from 18 s (18 k-points, 2 steps) to 59 s (60 k-points, 2 steps) on 16 vCPUs (Intel Xeon), summing to 2.8 min.", "r²SCAN+rVV10 single point with band energies, 2 runs (80 atoms, 18 k-points): 15 s (bands at 38 k-points) and 55 s (bands at 95 k-points) on 16 vCPUs.", "Together these used 85 vCPU-minutes."]}}